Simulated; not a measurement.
{"material": "amorphous Sb₁₆Te₄₃.₇Se₄₀.₃", "family": "chalcogenide glasses", "design": {"Ge": 0, "As": 0, "Sb": 16, "Si": 0, "Ga": 0, "chalcogens": {"Te": 52, "Se": 48}}, "nominal_atomic_percent": {"Sb": 16, "Te": 43.68, "Se": 40.32}, "method": "One small cell of this glass, which a learned potential quenched from the melt. r²SCAN-D3 in the DFT code relaxed the atoms without spin, in a cell whose volume the potential had set, and HSE06 was run on the result. A gap lies between a cell's highest filled and lowest empty levels at Γ. The gap without tail states leaves about four orbitals per hundred atoms out of each band. The formation energy is from the elements' crystals, with no correction. The quench is many orders of magnitude faster than any real melt's, and the glass has no hydrogen or pores, so a deposited film may be denser or lighter. This composition may crystallise or unmix when it is really melted. In tests r²SCAN-D3 lowered the potential's resting cells by 20 to 75 meV/atom, so the potential's structures are approximate. No glass with Sb and without Ge was compared with measurements. In such selenides this potential has given Sb four Se at 2.72 Å, where measured Ge–Ga–Sb–Se glasses have three at 2.58 Å, so this network may be its artefact.", "check_against_measurements": "None of these values has been checked against measurements.", "atoms_in_the_cell": {"Sb": 12, "Se": 32, "Te": 34}, "shows_crystalline_order": false, "formation_energy_ev_per_atom": 0.003, "r2scan_gap_ev": 0.537, "r2scan_gap_without_tail_states_ev": 1.035, "hse06_gap_ev": 0.765, "hse06_gap_without_tail_states_ev": 1.361, "relaxation": {"converged": true, "steps": 51, "energy_change_ev": -4.323, "largest_force_left_ev_per_angstrom": 0.045}, "structure_from_the_learned_potential": {"cubic_cell_side_angstrom": 13.715, "positions_angstrom": {"Sb": [[12.599, 1.303, 8.133], [9.949, 2.053, 10.322], [12.851, 6.608, 5.474], [11.299, 13.209, 13.094], [12.47, 3.412, 0.427], [6.678, 7.377, 12.497], [1.707, 12.645, 7.167], [9.263, 5.971, 5.254], [5.063, 1.149, 4.503], [0.401, 12.226, 10.571], [4.792, 0.896, 8.199], [9.645, 9.011, 7.458]], "Se": [[3.34, 13.42, 0.946], [3.954, 9.385, 11.351], [5.633, 5.156, 13.456], [7.601, 8.049, 8.868], [3.09, 1.569, 6.283], [6.74, 0.878, 6.476], [10.041, 1.742, 7.609], [4.493, 11.763, 8.327], [11.701, 13.094, 9.995], [1.511, 0.608, 9.455], [6.412, 8.785, 0.954], [8.996, 6.508, 13.281], [12.365, 5.388, 12.434], [11.184, 6.21, 3.517], [0.3, 0.095, 13.52], [0.603, 7.806, 10.493], [8.589, 8.544, 5.121], [1.667, 8.24, 2.855], [10.99, 6.105, 7.236], [7.784, 3.625, 2.728], [12.295, 3.283, 9.985], [13.01, 13.108, 6.263], [4.679, 3.4, 9.307], [0.565, 2.25, 12.659], [10.087, 1.818, 13.13], [2.057, 11.561, 4.687], [0.754, 10.618, 8.548], [7.464, 0.503, 10.295], [2.715, 8.107, 6.746], [10.922, 13.187, 2.037], [12.626, 9.255, 5.67], [0.547, 4.622, 2.025]], "Te": [[1.605, 2.528, 3.069], [9.87, 12.433, 5.31], [8.768, 11.721, 7.718], [8.687, 4.617, 10.478], [3.753, 2.231, 1.277], [5.682, 4.01, 4.1], [13.324, 3.202, 5.88], [2.47, 10.298, 1.51], [3.683, 6.65, 2.842], [3.306, 6.05, 0.104], [2.298, 5.954, 10.547], [7.834, 3.998, 7.953], [11.826, 9.554, 13.511], [1.152, 4.61, 8.287], [5.701, 12.452, 0.408], [4.02, 2.326, 11.51], [4.553, 11.813, 10.915], [13.118, 12.109, 2.765], [6.612, 1.699, 12.324], [13.057, 7.078, 0.503], [7.877, 11.39, 3.683], [2.827, 5.576, 6.282], [7.299, 0.069, 2.334], [11.201, 9.117, 10.819], [12.039, 9.62, 3.181], [4.962, 8.807, 5.753], [8.581, 7.72, 1.796], [9.19, 2.563, 4.675], [6.291, 6.332, 7.502], [8.776, 11.538, 13.452], [11.767, 2.092, 3.801], [8.584, 10.154, 11.098], [4.584, 11.451, 4.678], [1.657, 9.386, 12.575]]}}, "structure_relaxed_by_dft": {"cubic_cell_side_angstrom": 13.715, "positions_angstrom": {"Sb": [[12.483, 1.403, 8.085], [10.113, 2.229, 10.393], [12.788, 6.676, 5.212], [11.199, 13.444, 13.168], [12.442, 4.063, 0.365], [7.268, 7.019, 12.593], [1.41, 12.64, 7.153], [9.212, 5.497, 5.292], [4.675, 1.31, 4.313], [0.664, 12.633, 10.781], [4.928, 0.981, 8.121], [9.285, 8.759, 7.429]], "Se": [[3.327, 13.178, 0.556], [4.78, 9.992, 11.648], [6.276, 5.104, 0.303], [7.247, 8.12, 9.043], [3.178, 1.988, 6.405], [6.341, 0.275, 6.021], [9.882, 1.789, 7.678], [4.434, 12.116, 8.339], [11.743, 13.482, 10.215], [1.612, 0.945, 9.536], [6.981, 8.943, 0.835], [9.523, 6.318, 13.644], [12.654, 5.724, 12.054], [10.999, 5.898, 3.323], [13.706, 0.487, 0.05], [2.078, 7.731, 10.257], [8.13, 7.984, 5.155], [2.119, 8.206, 2.966], [11.069, 5.885, 7.067], [7.882, 3.501, 2.627], [11.979, 3.966, 9.961], [12.647, 13.127, 6.407], [4.677, 4.614, 10.242], [0.12, 2.492, 12.577], [10.06, 1.996, 13.308], [1.673, 10.628, 5.456], [0.714, 10.838, 8.883], [7.393, 0.296, 10.383], [2.649, 7.822, 6.675], [11.103, 13.031, 2.23], [12.221, 9.269, 5.567], [0.787, 5.131, 1.866]], "Te": [[1.267, 3.089, 3.355], [9.757, 12.027, 5.232], [8.38, 11.434, 7.557], [7.89, 4.245, 10.682], [3.711, 2.537, 1.01], [5.957, 3.948, 4.239], [13.219, 3.498, 5.481], [2.778, 10.526, 1.896], [4.35, 6.986, 3.198], [3.683, 5.324, 0.589], [2.217, 5.232, 10.669], [7.571, 4.145, 7.907], [12.617, 9.555, 11.54], [0.82, 4.597, 8.016], [5.765, 12.564, 0.311], [3.87, 2.019, 12.006], [3.902, 12.274, 10.862], [13.595, 11.738, 2.284], [6.671, 1.609, 12.335], [13.208, 7.881, 13.656], [7.841, 11.281, 3.447], [2.997, 5.242, 6.447], [7.131, 0.143, 2.412], [10.168, 8.697, 10.643], [12.348, 9.411, 2.978], [5.008, 8.288, 5.746], [8.932, 7.55, 2.161], [9.154, 2.075, 4.457], [5.571, 6.28, 8.102], [8.726, 10.892, 0.077], [11.544, 1.697, 3.218], [8.624, 11.018, 11.014], [3.776, 11.511, 4.342], [2.605, 8.849, 12.513]]}}, "run_times": ["a learned potential's quench at 0.5 K/ps in LAMMPS, 4 melts to a run, 4 runs (399 to 401 atoms): 4,371 to 6,127 s each on 4 vCPUs (AMD EPYC).", "a learned potential's quench of 6 small cells in LAMMPS (77 atoms): 213 s on 4 vCPUs (AMD EPYC).", "r²SCAN-D3 relaxation, 6 runs (77 to 83 atoms): 194 to 831 s each on 16 vCPUs (AMD EPYC, Intel Xeon).", "r²SCAN-D3 single point, 6 runs (77 to 83 atoms): 9 to 28 s each on 16 vCPUs (AMD EPYC, Intel Xeon).", "HSE06 single point, 6 runs (77 to 83 atoms): 30 to 55 s each on 16 vCPUs (AMD EPYC, Intel Xeon)."]}